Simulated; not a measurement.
{"fragment": "H", "formula": "H", "covered_by": "Cl*, 6 in the cell, or 4.4 a nm²", "face": "Mo₃Si(110)", "about": "Part of a network of reactions for the thermal atomic layer deposition of Mo3Si on itself. The slab was cut from the crystal at rev-vdW-DF2's lattice (a = 4.891 Å), and is 6.7 Å thick, with its lowest 44% of atoms held and Si outermost. In rev-vdW-DF2 it had the lowest surface energy of 15 endings of 5 low-index faces that aren't polar, each in its smallest cell, at chemical potentials midway between those of the film's equilibria with its two neighbouring solids. In rev-vdW-DF2's tests of this slab with Cl, CO and an adatom, a finer k-mesh than the energies' moved an energy of adsorption by up to 0.008 eV (0.5%), a wider cell (where the site was the same) by 0.005 eV (0.3%), and more held layers by 0.05 eV (3.1%), where the percentages are of those energies' mean size.", "method": "Plane-wave PAW DFT in our DFT code. rev-vdW-DF2 made the structures and vibrations, from starts that learned potentials proposed, and r²SCAN+rVV10, optB88-vdW and RPBE are single points on those structures. optB88-vdW is close kin to rev-vdW-DF2, so their agreement shows little. RPBE has no dispersion, so it binds large fragments too weakly, to the slab and to each other. A star marks what is adsorbed. Energies are electronic, with no zero-point energy unless they say so. PET-MAD ran with D3 dispersion. The slab is Mo48Si24, with its lowest 32 atoms held, in a cell of 1.35 nm² by 22.5 Å, with a dipole correction. Its k-mesh is 2×2 shifted for structures and 3×3 shifted for energies, which are extrapolated from a Gaussian smearing of 0.2 eV. Each energy had a search for lower electronic states. rev-vdW-DF2's also tested for a magnet, and the other methods have spin only where it found one. In a bond or a structure the slab's atoms are marked (s) and the layer's (l), and z is from the slab's highest atom under the layer alone. Atoms count as bonded within 1.22 times the sum of their covalent radii plus 0.1 Å, and hollows of different stacking aren't told apart. Wavenumbers are with the slab held still, so by the reduced mass the stretch of a bond to one of its atoms is too low, by up to about half where that atom is much the lighter. The layer is held still too, so the stretch of a heavy atom's bond to one of its light atoms can be several times too low. The layer's copies are spectators, and whatever the equation names is added to them. Every structure has that same count, which stay whole on the slab but are arranged anew, and its energy is taken against the layer alone, as its own search arranged it, which needn't be the lowest way. What is added can squeeze the spectators into the rest of a small cell, which can cost more than on a wide face at this coverage. Only a metal atom that is added, bare or in a complex, may bond to spectators, and not if one of its ligands is their like. Any other bond to one counts as another species, and so as another step. Whether such a layer would form, or last at a process's temperature, isn't tested here.", "the_layer_alone_in_rev-vdW-DF2": {"copies_by_their_bonds": {"Cl to 1 Mo and 1 Si": 6}}, "known_errors": ["Against 9 binding energies of H, O and small molecules on Ru, Rh and Ir, derived from measurements, the mean absolute error was 0.33 eV (29% of the mean size) in rev-vdW-DF2, 0.49 (43%) in r²SCAN+rVV10, 0.33 (29%) in optB88-vdW and 0.29 (25%) in RPBE. In rev-vdW-DF2, all of them were too strong. RPBE's error is mostly that of NH₃ and two alkanes, which it binds too weakly or not at all. In rev-vdW-DF2, 7 differences between them of over 0.2 eV (0.61 on average) were 25% off, and 100% had the right sign. So rev-vdW-DF2 missed our pass mark (0.2 eV and 25%, with differences under 50% off and 85% right in sign). Trends between faces are barely tested. No measured case had a halogen, a precursor or a large ligand, or was on Mo or a compound.", "That check is of clean faces. Among spectators only two values were checked, water's binding among O on Ru and CO's barrier to burning among O on Rh (with 0.44 of a layer, against the measured 0.5), and the mean absolute error was 0.18 eV (20% of the mean size) in rev-vdW-DF2, 0.33 (37%) in r²SCAN+rVV10, 0.18 (21%) in optB88-vdW and 0.27 (30%) in RPBE. These are too few for a pass.", "A lower arrangement may exist. A fragment that is no step's reactant has seldom had such a start.", "Of 161 random states and tops on covered faces, a search twice as long from another seed found one lower by over 0.1 eV for 29 (18%), by 1.12 eV at most, and only a higher one for 25. It found one for 1 of the 2 that had none.", "In 14 random cases with no spin in the narrower cells, VASP's r²SCAN+rVV10 gave the saddles' heights over their two ends within 0.008 eV of this program's on average (1.0% of their mean size), and 0.04 eV at worst."], "search": "The learned potential PET-MAD relaxed 64 starts, and then 32 changes to the lowest. Some were set aside, as it bonded to a spectator (6 starts). Another learned potential relaxed the lowest again. DFT relaxed 5 of the proposed structures.", "reaction": "0.5 H2(g) → H*", "its_energy_eV": {"covered": {"rev-vdW-DF2": -0.21, "r²SCAN+rVV10": -0.25, "optB88-vdW": -0.21, "RPBE": -0.06, "range": "0.19 eV, 104% of their mean size (0.04 eV without RPBE)", "signs": "agree"}, "clean": {"rev-vdW-DF2": -0.09, "r²SCAN+rVV10": -0.14, "optB88-vdW": -0.02, "RPBE": 0.07}}, "rise_from_the_clean_face_eV": {"rev-vdW-DF2": -0.12, "r²SCAN+rVV10": -0.1, "optB88-vdW": -0.18, "RPBE": -0.13, "range": "0.08 eV, 60% of their mean size (0.08 eV without RPBE)", "signs": "agree"}, "in_rev-vdW-DF2": {"bonded": "H to 1 Mo", "bonded_on_the_clean_face": "H to 3 Mo", "bonds_to_the_slab_Å": {"H1–Mo(s)": [1.73]}, "bader_charge_e": -0.29, "work_function_eV": {"the_layer_alone": 5.11, "with_it": 5.12}, "wavenumbers_cm-1": "439 478 1750", "to_the_nearest_spectators_Å": ["H1–Cl(l) 2.98", "H1–Cl(l) 3.85", "H1–Cl(l) 4.36"], "structure_Å": "H1 0.00 0.00 1.17; Mo(s) -0.10 -0.11 -0.55; Cl(l) 0.32 2.91 1.72; Cl(l) 2.68 -2.72 1.69; Cl(l) 4.32 0.16 1.69"}, "run_times": ["a search for a fragment's layers with the learned potential PET-MAD (92 atoms): 3,029 s on 16 vCPUs (AMD EPYC).", "anneals by molecular dynamics, and relaxations with a learned potential, and not DFT (78 atoms): 100 s on one shared H100.", "relaxations with a learned potential, and not DFT, 2 runs (78 to 79 atoms): 1 s each on one shared H100.", "rev-vdW-DF2 relaxation of a slab in our DFT code, 9 runs (78 to 79 atoms): 56 to 77 s each on 16 vCPUs (AMD EPYC, Intel Xeon).", "rev-vdW-DF2 single point on a slab in our DFT code, with a search for lower electronic states, 4 runs (78 to 79 atoms): 28 to 390 s each on 16 vCPUs (AMD EPYC, Intel Xeon).", "a search for a fragment's poses with the learned potential PET-MAD (73 atoms): 51 s on 16 vCPUs (AMD EPYC).", "a search for a fragment's poses among spectators with the learned potential PET-MAD (79 atoms): 285 s on 16 vCPUs (Intel Xeon).", "r²SCAN+rVV10 single point on a slab in our DFT code, with a search for lower electronic states, 2 runs (78 to 79 atoms): 134 to 286 s each on 16 vCPUs (AMD EPYC, Intel Xeon).", "optB88-vdW single point on a slab in our DFT code, with a search for lower electronic states, 2 runs (78 to 79 atoms): 53 to 61 s each on 16 vCPUs (AMD EPYC).", "RPBE single point on a slab in our DFT code, with a search for lower electronic states, 2 runs (78 to 79 atoms): 48 to 49 s each on 16 vCPUs (AMD EPYC).", "rev-vdW-DF2 force constants of an adsorbate by finite differences in our DFT code (79 atoms): 149 s on 16 vCPUs (Intel Xeon)."]}